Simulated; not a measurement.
{"formula": "CsAc(CO3)2", "space_group": "C2/c", "property": "orbital make-up of the electronic states", "method": {"name": "r²SCAN, with Löwdin's projections of the states", "program": "our DFT code", "known_error": "In our tests on 61 crystals, our DFT code and VASP agreed within 0.05 eV on a centre and 1 point on a share nine times in ten, but another choice of orbitals often changes a share by 10 to 60% of itself, and typically moves a centre by 0.1 eV, or by 0.3 for an early metal's d and 0.7 for a metal's p."}, "notes": ["Our DFT code projects the states on free atoms' orbitals, made orthogonal by Löwdin's method, and our own script averages over energy, so counts and shares are approximate.", "A shell's centre is the mean energy of the middle 80% of its filled states, over all its element's atoms, and its marks are the means around their 10% and 90% points. Its count includes its share of the bonds, so a formally empty shell has one too.", "What a shell has below the lowest energy that is counted, as in the 2s bands of N, O and F, is left out, so its count can be short.", "Energies are from the valence-band top, and states are counted down to −12 eV, or −17 for Cs 5p. A shell may have gaps between its marks, so its centre is a mean and needn't be a level. Weight in a distant band can pull a mark far out, and the centre too.", "The shares of the highest filled and the lowest empty state are means over any states that are degenerate with them. Those within 0.3 eV can differ, since a flatter band nearby can outweigh that state.", "The rest of the states lies in shells that aren't named, such as most elements' outer s, or in no orbital, as between the atoms. Most metals' empty p shells aren't projected on, so their neighbours' counts and shares take in part of that weight.", "The empty d shell of Cs isn't projected on, so the other atoms' shares take in part of that weight.", "The d shell of Ac is wide enough to take in part of the neighbours' states, so its weight in the filled states can be too high.", "The f shell of Ac is empty in the free atom, so its count is mixed in from other states, and its weight in the filled states depends much on the projection.", "These states are calculated without spin–orbit coupling, which would split Cs 5p.", "The remaining notes are on the crystal's structure and ground state.", "The gap in r²SCAN is typically 20 to 30% too narrow, by our tests."], "values": {"filled_shells": {"Cs 5p": {"electrons_per_atom": 5.9, "centre_eV": -6.21, "lower_mark_eV": -6.8, "upper_mark_eV": -5.1}, "Ac 6d": {"electrons_per_atom": 1.0, "centre_eV": -3.9, "lower_mark_eV": -7.5, "upper_mark_eV": -0.9}, "Ac 5f": {"electrons_per_atom": 0.4, "centre_eV": -3.11, "lower_mark_eV": -6.9, "upper_mark_eV": -0.5}, "C 2p": {"electrons_per_atom": 1.4, "centre_eV": -5.7, "lower_mark_eV": -6.7, "upper_mark_eV": -5.1}, "O 2p": {"electrons_per_atom": 4.7, "centre_eV": -2.82, "lower_mark_eV": -6.7, "upper_mark_eV": -0.6}}, "shares_within_0.3_eV_of_the_valence_band_top_percent": {"O 2p": 95, "Ac 6d": 1, "Ac 5f": 1, "the rest": 2}, "shares_within_0.3_eV_of_the_conduction_band_bottom_percent": {"Ac 6d": 49, "C 2p": 31, "O 2p": 11, "Ac 5f": 2, "the rest": 7}, "shares_of_the_highest_filled_state_percent": {"O 2p": 96, "Ac 5f": 1, "Ac 6d": 1, "the rest": 3}, "shares_of_the_lowest_empty_state_percent": {"Ac 6d": 58, "C 2p": 32, "O 2p": 6, "Ac 5f": 1, "the rest": 3}}, "structure": {"cell": {"a": 9.439, "b": 10.039, "c": 7.656, "beta": 112.68}, "sites": [["Cs", "4e", 0, 0.1162, 0.25], ["Ac", "4e", 0, 0.6094, 0.25], ["C", "8f", 0.2269, 0.3853, 0.2545], ["O", "8f", 0.093, 0.3878, 0.1143], ["O", "8f", 0.1781, 0.2084, 0.7312], ["O", "8f", 0.2423, 0.0208, 0.623]], "relaxed_in": "r²SCAN", "starting_structure": "a calculated one from the Alexandria database"}, "ground_state": {"method": "r²SCAN", "program": "our DFT code", "energy_above_hull_meV_per_atom": 0, "magnetic_order": "none"}, "notes_on_the_results": {"notes": ["The highest energy at which Cs 5p holds most of the states is −6.22 eV, with no empty range between that and the next filled states."]}, "run_times": {"this_property": ["Our DFT code, r²SCAN single point with density of states (20 atoms, 4×4×4 k-mesh, 648-point k-mesh for the density of states): 76 s on 16 vCPUs (Intel Xeon)."]}}